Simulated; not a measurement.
{"formula": "Mg3In2F8", "space_group": "C2/m", "property": "lattice thermal conductivity", "of": {"temperature_K": 300}, "method": {"name": "the phonons' Boltzmann equation by relaxation times, with three-phonon and isotope scattering, and wave-like tunnelling between branches, on forces from r²SCAN+rVV10", "program": "The DFT code and phono3py 4.13, with our own scripts for the force constants", "known_error": "In our tests near 300 K, some in PBEsol, crystals that were too anharmonic for this method or had imaginary modes came out at 0.3 to 4 times the measured value."}, "notes": ["The crystal is taken as perfectly ordered, and any mixing of its elements on one kind of site, as in a solid solution, would usually lower the conductivity, and greatly if their masses differ widely.", "An element's sites are numbered in the order in which the structure lists them.", "Wavevectors q are in the reciprocal axes of the conventional cell.", "The remaining notes are on the crystal's structure and ground state.", "The gap of a halide in r²SCAN+rVV10 is typically 25 to 35% too narrow, by our tests."], "caution": "Some of these results are doubtful; see the notes after them.", "structure": {"cell": {"a": 14.447, "b": 5.971, "c": 5.167, "beta": 109.3}, "sites": [["Mg", "2a", 0, 0, 0], ["Mg", "4h", 0, 0.2558, 0.5], ["In", "4i", 0.3115, 0, 0.8328], ["F", "4i", 0.071, 0, 0.3971], ["F", "4i", 0.4184, 0, 0.5617], ["F", "8j", 0.076, 0.2389, 0.8963]], "relaxed_in": "r²SCAN+rVV10", "starting_structure": "a calculated one from the Alexandria database"}, "values": {"conductivity_W_per_m_K": null}, "ground_state": {"method": "r²SCAN+rVV10", "program": "dft", "energy_above_hull_meV_per_atom": 83, "magnetic_order": "none"}, "notes_on_the_results": {"notes": ["The conductivity isn't settled, since the fitted force constants give imaginary phonons, among them a long sound wave of 0.8i cm⁻¹ at q = (0, 1/9, 0) (in the Brillouin zone of C2/m), moving the atoms mostly along a, with 51% of its kinetic energy on In, 33% on F (17% on F3) and 16% on Mg (10% on Mg2), which may be the fit's error or a real instability.", "With the imaginary modes simply left out, phono3py gives 2.8 W/(m K) at 300 K, as a mean over directions, with principal values from 1.0 to 4.1. That is by relaxation times and tunnelling, and without four-phonon scattering. It may be far off, and counts as no value. In our test in DFT, five real crystals with modes of up to 110i cm⁻¹ came out at 0.3 to 1.9 times their measured conductivities.", "In its harmonic spectrum, by frozen waves, a mode at Γ or on the zone's boundary is too soft, beside the calculation's noise, to be sure of its frequency or that it's real."]}, "run_times": {"this_property": ["Drawing of randomly displaced supercells: 2 s on 4 vCPUs (AMD EPYC).", "r²SCAN+rVV10 single point, 96 runs: from 5 s (65 atoms, 4 k-points) to 14 s (65 atoms, 2×2×2 k-mesh) on 16 vCPUs (AMD EPYC), summing to 15 min.", "r²SCAN+rVV10 single point, 16 runs: from 9 s (39 atoms, 4 k-points) to 14 s (39 atoms, 6 k-points) on 4 vCPUs (AMD EPYC), summing to 3.0 min.", "r²SCAN DFPT permittivity and Born charges with their ground state (13 atoms, 48 k-points, further k-points of its own for the field's response): 18 s on 16 vCPUs (AMD EPYC).", "phono3py, harmonic phonons, after a fit of force constants to given forces (13 atoms, 594 q-points): 2.4 min on 16 vCPUs (AMD EPYC).", "phono3py, phonon Boltzmann transport by relaxation times with three-phonon scattering, after a fit of force constants to given forces (13 atoms, 594 q-points): 3.6 min on 16 vCPUs (AMD EPYC).", "Together these used 5.8 vCPU-hours."]}}